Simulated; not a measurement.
{"formula": "GeS2", "space_group": "P2_1/c", "property": "relaxed structure and ground state", "method": {"name": "r²SCANh", "program": "dft", "in_general": "The crystal is relaxed with density functional theory in a plane-wave PAW code, using r²SCANh, a hybrid of r²SCAN with a tenth of exact exchange, with spin. DFT starts from a learned potential's guess (PET-MAD or PET-OMat) where that lies near the starting structure, and from the starting structure too where the guess goes far. A few collinear magnetic orders are tried wherever a moment survives, and the relaxation keeps the starting symmetry unless such an order lowers it. All this is at 0 K, for perfectly ordered crystals, without zero-point energy, spin–orbit coupling, a Hubbard U or long-range dispersion forces. Here r²SCAN relaxes each crystal first and searches its magnetic orders. r²SCANh then relaxes it again on a coarser k-mesh, and its energy is corrected to the usual mesh by the change that r²SCAN shows between the two. That leaves an error of about 2 meV per atom in an insulator, and up to 20 in a metal. Where both functionals give a crystal no moments and a gap of over 0.15 eV, and r²SCAN shows that the coarser mesh displaces its structure, that is corrected in the same way."}, "values": {"volume_Å3_per_atom": 27.97, "density_g_per_cm3": 2.71, "formation_energy_eV_per_atom": -0.418, "band_gap_eV": 3.44, "least_direct_gap_eV": 3.44, "magnetic_order": "none"}, "structure": {"cell": {"a": 6.775, "b": 16.276, "c": 12.177, "beta": 90.95}, "sites": [["Ge", "4e", 0.1652, 0.154, 0.2801], ["Ge", "4e", 0.1603, 0.6922, 0.7792], ["Ge", "4e", 0.341, 0.1544, 0.7198], ["Ge", "4e", 0.3333, 0.5029, 0.7137], ["S", "4e", 0.0866, 0.1715, 0.6055], ["S", "4e", 0.1558, 0.6807, 0.2139], ["S", "4e", 0.1632, 0.6065, 0.6381], ["S", "4e", 0.2213, 0.0397, 0.3753], ["S", "4e", 0.2756, 0.111, 0.1183], ["S", "4e", 0.3375, 0.2436, 0.8567], ["S", "4e", 0.3454, 0.0291, 0.7916], ["S", "4e", 0.411, 0.6724, 0.8951]], "relaxed_in": "r²SCANh", "starting_structure": "a measured one from the Crystallography Open Database", "before_relaxation": {"space_group": "P2_1/c", "cell": {"a": 6.72, "b": 16.101, "c": 11.436, "beta": 90.88}, "sites": [["Ge", "4e", 0.157, 0.1531, 0.2787], ["Ge", "4e", 0.1734, 0.6927, 0.7777], ["Ge", "4e", 0.3286, 0.1514, 0.7202], ["Ge", "4e", 0.3396, 0.5026, 0.7057], ["S", "4e", 0.0728, 0.1681, 0.6], ["S", "4e", 0.1687, 0.6773, 0.2141], ["S", "4e", 0.1767, 0.6091, 0.6236], ["S", "4e", 0.221, 0.037, 0.3774], ["S", "4e", 0.2708, 0.1126, 0.1067], ["S", "4e", 0.3274, 0.2436, 0.8631], ["S", "4e", 0.3339, 0.0255, 0.7989], ["S", "4e", 0.4211, 0.6684, 0.902]]}}, "measured": ["Measured at an unlisted temperature: a = 6.720 Å, b = 16.101 Å, c = 11.436 Å and β = 90.88° (Dittmar and Schäfer, Acta Crystallographica B 31, 2060, 1975; COD 2106673). The relaxed volume is 8.5% larger. In the measured cell, the relaxed fractional coordinates put every atom within 0.20 Å of its measured place."], "notes_on_the_results": {"notes": ["Relaxed GeS₂: space group P2_1/c, 48 atoms in the primitive cell, 27.97 Å³ per atom, 2.71 g/cm³", "Neighbours: Ge1, Ge2, Ge3 and Ge4 have 4 S at 2.21 to 2.23 Å [GeS₄ tetrahedron, angles 98 to 116°]. S1, S2, S3, S4, S5, S6, S7 and S8 have 2 Ge at 2.21 to 2.23 Å (82 to 102° apart). The shortest Ge–Ge distance is 2.92 Å.", "The strongest bonds, judged by their lengths, form layers, and the shortest contact between those is S–S at 3.66 Å.", "DFT ends in this structure both from the starting structure and from a learned potential's guess. Those two relaxations were in r²SCAN, from whose result r²SCANh went on.", "Formation energy: −0.418 eV per atom, from Ge (space group Fd-3m) and orthorhombic S₈ (space group Fddd).", "Magnetism: no moments.", "r²SCAN had relaxed the crystal to 27.94 Å³ per atom.", "Band gap (r²SCANh): 3.44 eV, direct, at Γ. On this structure r²SCAN's gap is 2.77 eV, and direct."]}, "run_times": {"this_calculation": ["The learned potential PET-MAD, first guess at the structure, which DFT may not use (48 atoms): 14 s on 4 vCPUs (Intel Xeon).", "r²SCAN single point, 3 runs (48 atoms): from 17 s (8 k-points, spin-polarised) to 42 s (36 k-points) on 16 vCPUs, summing to 89 s.", "r²SCAN single point (48 atoms, 4 k-points): 14 s on 4 vCPUs (AMD EPYC).", "r²SCAN relaxation, 3 runs (48 atoms): from 29 s (36 k-points, 2 steps) to 46 s (6 k-points, 6 steps) on 16 vCPUs, summing to 1.8 min.", "r²SCANh relaxation (48 atoms, 4 k-points, 8 steps): 1.9 min on 32 vCPUs (Intel Xeon).", "r²SCAN single point with band energies, 2 runs (48 atoms, 8 k-points): 25 s (bands at 10 k-points) and 54 s (bands at 28 k-points) on 16 vCPUs (Intel Xeon).", "r²SCANh single point with band energies (48 atoms, 4 k-points, bands at 1 k-point): 34 s on 32 vCPUs (AMD EPYC).", "Together these used 2.6 vCPU-hours."]}}